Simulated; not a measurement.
{"material": "amorphous Ti₆₁Hf₃₉ oxide", "nominal_atomic_percent": {"Hf": 13.0, "O": 66.67, "Ti": 20.33}, "how_its_cells_were_made": "The learned potential PET-MAD-S 1.6 cooled 6 melts of about 100 atoms (starting temperature 3800 to 4100 K) at 83 to 91 K/ps, with its pressure corrected to DFT's, to 45% of their starting temperature, and then to 300 K in a few ps. VASP, in r²SCAN+rVV10 without spin, then relaxed each glass's atoms and volume at 0 K. Springs kept the hot anions from pairing. So fast a quench leaves more disorder than a real glass has, and the composition may really crystallise or unmix.", "cell": "Number 1 of 6. One cell's values scatter about the glass's.", "atoms_in_the_cell": {"Hf": 13, "O": 66, "Ti": 20}, "structure": {"method": "A learned potential's quench, last relaxed in r²SCAN+rVV10 by our DFT code.", "cubic_cell_side_angstrom": 10.453, "positions_angstrom": {"Hf": [[9.24, 4.74, 9.22], [9.64, 2.64, 6.9], [7.35, 9.0, 10.37], [1.42, 2.66, 9.43], [9.26, 7.61, 2.86], [1.59, 10.18, 7.29], [9.12, 5.49, 5.19], [3.89, 6.89, 0.6], [3.66, 4.48, 3.75], [0.15, 2.69, 3.8], [7.95, 3.83, 2.36], [8.92, 10.05, 5.04], [3.77, 7.04, 6.0]], "O": [[7.06, 5.85, 5.31], [7.94, 7.3, 7.23], [6.11, 7.14, 0.32], [6.13, 5.09, 2.07], [9.18, 7.83, 4.93], [9.07, 1.94, 2.45], [6.22, 8.75, 8.72], [8.25, 4.66, 0.56], [8.73, 2.75, 8.93], [0.14, 6.44, 6.57], [8.62, 4.61, 7.05], [10.07, 6.61, 9.08], [8.31, 3.56, 4.49], [7.53, 1.1, 4.34], [0.9, 0.97, 2.95], [6.65, 2.24, 2.01], [3.21, 9.85, 3.87], [7.42, 9.7, 6.26], [2.34, 8.49, 6.08], [7.32, 5.52, 8.93], [0.7, 4.27, 0.1], [0.47, 4.01, 8.06], [6.04, 9.96, 1.22], [2.78, 6.02, 7.55], [1.87, 3.6, 3.16], [5.18, 8.45, 5.3], [2.26, 6.0, 5.09], [0.45, 1.43, 0.15], [3.16, 2.75, 0.09], [9.03, 8.92, 9.11], [2.91, 0.92, 6.15], [5.37, 3.42, 4.13], [0.19, 6.61, 1.45], [10.01, 4.12, 2.49], [5.27, 1.4, 5.74], [8.76, 7.91, 0.88], [0.17, 6.19, 3.9], [8.32, 0.21, 0.74], [1.06, 8.96, 8.86], [10.33, 9.31, 6.51], [0.63, 1.45, 7.82], [6.15, 3.33, 9.86], [2.96, 5.51, 1.93], [5.57, 10.45, 3.6], [4.53, 5.24, 10.01], [4.08, 8.84, 9.98], [2.93, 3.39, 8.05], [4.4, 7.81, 2.29], [8.26, 5.78, 3.2], [4.65, 9.72, 7.18], [5.81, 3.79, 6.95], [2.07, 7.57, 0.15], [3.09, 3.74, 5.63], [0.76, 8.61, 3.62], [4.85, 1.8, 8.31], [6.67, 0.53, 9.28], [4.65, 6.1, 4.37], [8.93, 9.79, 3.04], [0.21, 3.89, 5.51], [0.65, 9.45, 1.09], [7.09, 7.93, 3.11], [10.03, 1.31, 5.33], [7.67, 2.01, 6.8], [5.38, 6.67, 7.2], [2.85, 0.31, 8.94], [3.06, 10.25, 1.4]], "Ti": [[2.33, 9.46, 10.21], [1.79, 4.84, 6.76], [6.37, 8.44, 6.93], [6.94, 2.16, 8.58], [4.32, 3.42, 9.44], [4.5, 10.22, 5.19], [6.43, 5.36, 0.12], [1.06, 4.97, 1.79], [4.6, 9.58, 2.29], [9.93, 0.63, 1.39], [7.21, 0.66, 2.46], [1.74, 9.89, 2.77], [0.85, 7.45, 5.13], [3.94, 2.38, 6.62], [6.72, 2.56, 5.13], [4.88, 10.27, 8.84], [6.41, 6.4, 3.52], [9.54, 7.93, 7.69], [6.71, 5.37, 7.1], [0.02, 7.83, 10.43]]}}, "density": {"method": "The volume that VASP's r²SCAN+rVV10 gave after the learned potential's quench.", "known_error": "It was 4% from the measured density (root mean square) in 45 oxide glasses and dense films.", "g_per_cm3": 6.3}, "thermal_conductivity": {"method": "Calculated by the harmonic theory of Allen and Feldman, in r²SCAN+rVV10 without spin, by our plane-wave PAW DFT code. That relaxed the cell's atoms again at its volume, to 0.003 eV/Å, and found its force constants by perturbation theory, at 500 eV and Γ. They were interpolated to 4×4×4 wavevectors, with the long-ranged forces of the Born charges. A mode's diffusivity sums its couplings to the others by the heat flux, and we gave that sum's delta function a Gaussian's standard deviation of 1.2 meV, which is four spacings of the lower half of the modes. The modes have Bose–Einstein statistics, and the structure is frozen at every temperature. Anharmonicity, the long free paths of sound waves, any electrons' heat and a film's interfaces are left out.", "known_error": "It usually reads low, and it failed its check on films. For about 55 bulk oxide glasses at room temperature, it gave a median 0.8 of the measured value, and 0.65 to 1.1 for eight in ten. About a quarter of those were measured as diffusivities, which we multiplied by our own heat capacities. For 19 oxide and nitride films the median was 0.8 too, but that range was 0.5 to 1.6, and it predicted the changes between one laboratory's films no better than assuming none. In–Zn and In–Ga–Zn oxides read 0.45 to 0.75, and no oxide of Hf or Zr could be checked. Other temperatures are nearly unchecked, and the cold values can be much lower still, as Si₃N₄'s was at 100 K.", "at_300_k_w_per_m_k": 0.954, "along_x_y_and_z_at_300_k_w_per_m_k": [1.03, 0.894, 0.939], "by_temperature_w_per_m_k": {"100 K": 0.415, "150 K": 0.611, "200 K": 0.762, "250 K": 0.873, "300 K": 0.954, "400 K": 1.06, "500 K": 1.11, "600 K": 1.15}}, "dielectric_response": {"method": "Perturbation theory in r²SCAN+rVV10 by our DFT code, on a shifted 2×2×2 mesh, with the ions' part from the harmonic modes at Γ. One soft mode can dominate that part in a cell.", "known_error": "These weren't themselves checked against measurements. In 356 oxide cells both constants were a median 2% above those of a method in VASP, whose static constant erred by about 25% against measured oxides. That one was 1.6 to 1.8 times too high for five of nine films with much La or Zr, and only 0.4 to 0.6 of the four highest measured constants, those of Nb₂O₅, SrTa₂O₆, LaLuO₃ and a bismuth borate.", "electronic_dielectric_constant": 5.1, "static_dielectric_constant": 24.5, "mean_born_charges_e": {"Hf": 5.32, "O": -2.54, "Ti": 4.91}}, "run_times": ["r²SCAN+rVV10 relaxation, perturbation theory with a field and Allen–Feldman sums in our DFT code (99 atoms): 614 s on 16 vCPUs (AMD EPYC)."]}